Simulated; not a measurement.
{"formula": "AcGeSbO6", "space_group": "P-31c", "property": "relaxed structure and formation energy", "method": {"name": "r²SCAN", "program": "dft", "known_error": "On oxides and halides in our tests, it missed measured formation enthalpies by 0.07 eV per atom and volumes by 1% on average."}, "notes": ["A learned potential took the relaxation's first steps, and DFT finished it. No distortion of lower symmetry was looked for, except any that an order of spins or orbitals brings, so the crystal may be unstable against one.", "The values with spin–orbit coupling rest on a further run, with no atom moved. All the others leave it out.", "The hull is built from a list of measured and predicted phases of these elements, in the same method. Most of those were relaxed by a learned potential and then loosely by DFT, which in a few left the potential's cell as it was.", "Our list of phases has no other structure of this formula, so none was compared.", "Actinium has no stable isotope, so this crystal is radioactive.", "The gap in r²SCAN is typically 20 to 30% too narrow, by our tests."], "structure": {"cell": {"a": 5.156, "c": 10.843}, "sites": [["Ac", "2b", 0, 0, 0], ["Ge", "2c", "1/3", "2/3", 0.25], ["Sb", "2d", "2/3", "1/3", 0.25], ["O", "12i", 0.0115, 0.3864, 0.1492]], "relaxed_in": "r²SCAN", "before_relaxation": {"source": "a calculated one from the Alexandria database", "space_group": "P-31c", "cell": {"a": 5.217, "c": 10.875}, "sites": [["Ac", "2b", 0, 0, 0], ["Ge", "2c", "1/3", "2/3", 0.25], ["Sb", "2d", "2/3", "1/3", 0.25], ["O", "12i", 0.0111, 0.385, 0.1479]]}}, "values": {"formation_energy_eV_per_atom": -2.382, "energy_above_hull_meV_per_atom": 0, "cohesive_energy_eV_per_atom": 5.38, "band_gap_eV": 4.14, "gap_is_direct": false, "least_direct_gap_eV": 4.35, "density_g_per_cm3": 6.88, "volume_Å3_per_atom": 13.87, "magnetic_order": "none", "formation_energy_with_spin_orbit_eV_per_atom": -2.375, "band_gap_with_spin_orbit_eV": 4.11, "least_direct_gap_with_spin_orbit_eV": 4.24, "dimensions_of_bonding": 3, "is_polar": false, "nearest_neighbours_Å": {"Ge–O": 1.91, "Sb–O": 1.99, "Ac–O": 2.54}, "neighbours": {"Ac": "6 O at 2.54 Å [AcO₆ octahedron, angles 84 to 96°]", "Ge": "6 O at 1.91 Å [GeO₆ octahedron, angles 82 to 98°]", "Sb": "6 O at 1.99 Å [SbO₆ octahedron, angles 78 to 98°]", "O": "1 Ge at 1.91 Å, 1 Sb at 1.99 Å (Ge–O–Sb 100°) and 1 Ac at 2.54 Å"}, "shortest_distances_of_other_pairs_Å": {"Ge–Sb": 2.98}, "lowest_mixture_of_other_formulas": [{"formula": "AcSbO4", "space_group": "P2_1/c", "share_of_atoms": 0.667, "formation_energy_eV_per_atom": -2.596, "structure_is_by_analogy": true}, {"formula": "GeO2", "space_group": "P4_2/mnm", "share_of_atoms": 0.333, "formation_energy_eV_per_atom": -1.818, "structure_is_from": "the Materials Project"}], "energy_above_that_mixture_meV_per_atom": -45}, "notes_on_the_results": {"notes": ["Through its 6 O, Ac shares corners with 6 Ge and 6 Sb. Through its 6 O, Ge shares edges with 3 Sb, and corners with 6 Ac. Through its 6 O, Sb shares edges with 3 Ge, and corners with 6 Ac.", "The formation energy is relative to fcc Ac, diamond Ge, rhombohedral Sb and O₂ molecules.", "The relaxed crystal is itself among the listed phases, one from Alexandria.", "No moments survive from a start with parallel spins.", "The band gap is indirect, from a point near k = (0.24, 0, 0) to Γ. The least direct gap lies at Γ. Here k is in the reciprocal axes of the conventional cell."]}, "run_times": {"relaxation_and_ground_state": ["The learned potential PET-MAD, first guess at the structure, which DFT may not use (18 atoms): 16 s on 4 vCPUs (AMD EPYC).", "r²SCAN single point, 3 runs (18 atoms): from 14 s (32 k-points) to 64 s (48 k-points, spin-polarised) on 4 vCPUs (Intel Xeon), summing to 1.9 min.", "r²SCAN relaxation (18 atoms, 48 k-points, 6 steps): 1.7 min on 4 vCPUs (Intel Xeon).", "r²SCAN single point with band energies, 2 runs (18 atoms, 48 k-points): 33 s (bands at 15 k-points) and 40 s (bands at 36 k-points) on 4 vCPUs (Intel Xeon).", "r²SCAN+SOC single point with band energies (18 atoms, 32 k-points, bands at 10 k-points): 25 s on 16 vCPUs (AMD EPYC).", "Together these used 27 vCPU-minutes."]}}